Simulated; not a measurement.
{"formula": "Mg4RhPt2", "space_group": "R-3m", "property": "plasma frequency and Fermi velocity", "method": {"name": "r²SCAN", "program": "The DFT code and BoltzTraP2 26.3.1", "known_error": "In our tests on 28 metals, its plasma frequencies missed the measured ones by 13% in the median and were mostly too high, most of all in the magnets Fe and FeSn, at 1.7 and 2.6 times the measured."}, "notes": ["BoltzTraP2 interpolated the bands from 512 irreducible k-points. The sums over the Fermi surface are at 300 K, without spin–orbit coupling. The plasma frequency is Drude's, unscreened. All electrons are taken to have one mean free path λ, which isn't calculated. Correlations that make electrons heavier are left out."], "values": {"plasma_frequency_eV": 4.48, "rms_fermi_velocity_1e5_m_per_s": 7.02, "resistivity_times_mean_free_path_1e-16_ohm_m2": 17.9, "lowest_plasma_frequency_eV": 4.39, "highest_plasma_frequency_eV": 4.53, "resistivity_times_mean_free_path_along_best_axis_1e-16_ohm_m2": 17.8, "resistivity_times_mean_free_path_along_worst_axis_1e-16_ohm_m2": 18.1}, "structure": {"cell": {"a": 4.443, "c": 21.088}, "sites": [["Mg", "6c", 0, 0, 0.1276], ["Mg", "6c", 0, 0, 0.3809], ["Rh", "3a", 0, 0, 0], ["Pt", "6c", 0, 0, 0.2542]], "relaxed_in": "r²SCAN", "starting_structure": "a calculated one from the Alexandria database"}, "ground_state": {"method": "r²SCAN", "program": "dft", "energy_above_hull_meV_per_atom": 53, "magnetic_order": "none"}, "notes_on_the_results": {"notes": ["The plasma frequency is 4.53 eV in the ab plane and 4.39 along c, with a root mean square of 4.48. On their own k-mesh, these sums have 0.27 states per eV and atom at the Fermi level.", "The resistivity times λ is 17.8 × 10⁻¹⁶ Ω m² in the ab plane and 18.1 along c, with a harmonic mean of 17.9."]}, "run_times": {"this_property": ["r²SCAN single point with band energies, 2 runs (7 atoms, 392 k-points): 12 s (bands at 88 k-points) and 17 s (bands at 213 k-points) on 4 vCPUs (AMD EPYC).", "r²SCAN single point with band energies, 3 runs (7 atoms, 392 k-points): from 10 s to 11 s (both of those: bands at 320 k-points) on 16 vCPUs (AMD EPYC), summing to 31 s.", "BoltzTraP2, band interpolation and Boltzmann transport, 3 runs (7 atoms, 4 bands): from 10 s (512 irreducible k-points) to 11 s (213 irreducible k-points) on 4 vCPUs (AMD EPYC), summing to 32 s.", "Together these used 12 vCPU-minutes."]}}